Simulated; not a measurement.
{"formula": "TeO2", "space_group": "C2", "property": "piezoelectric response", "method": {"name": "r²SCAN, from the Berry phases and stresses of strained cells, the Born charges and the vibrations at Γ, at 0 K", "program": "dft", "known_error": "In our tests of r²SCAN on three crystals like wurtzite, d₃₃ was 2 to 20% from the measured one, and a soft crystal's coefficients, or those whose electrons' and atoms' parts largely cancel, can be much further off."}, "notes": ["The coefficients are the independent ones of one domain, in Voigt's notation, with x along a and y in the plane of a and b. e is for a held strain, and d for a free crystal. Both change sign in the inverted crystal.", "The values leave out spin–orbit coupling.", "The remaining notes are on the crystal's structure and ground state.", "The gap in r²SCAN is typically 20 to 30% too narrow, by our tests."], "structure": {"cell": {"a": 7.683, "b": 4.657, "c": 5.363, "beta": 95.55}, "sites": [["Te", "4c", 0.1365, 0, 0.2728], ["O", "2a", 0, 0.7901, 0], ["O", "2b", 0, 0.7952, 0.5], ["O", "4c", 0.1959, 0.214, 0.6871]], "relaxed_in": "r²SCAN", "starting_structure": "a calculated one from the Alexandria database"}, "values": {"largest_longitudinal_e_C_per_m2": 2.68, "largest_longitudinal_d_pC_per_N": 82.5, "largest_shear_d_pC_per_N": 202, "size_of_hydrostatic_d_pC_per_N": 38.0, "largest_longitudinal_g_mV_m_per_N": 314, "largest_thickness_coupling_k2_percent": 50.4, "largest_shear_thickness_coupling_k2_percent": 69.6, "largest_clamped_film_e31f_C_per_m2": 1.99, "largest_harvesting_figure_GPa": 20.9, "e_C_per_m2": {"e14": -0.98, "e16": -1.34, "e21": -1.16, "e22": -1.1, "e23": -1.24, "e25": -0.89, "e34": -1.98, "e36": 0.18}, "d_pC_per_N": {"d14": -53.8, "d16": -108, "d21": -14.9, "d22": -19.9, "d23": -3.2, "d25": -19.5, "d34": -200, "d36": 82.5}, "elastic_constants_GPa": {"C11": 32.0, "C12": 23.3, "C13": 19.5, "C22": 33.4, "C23": 11.5, "C33": 124, "C44": 11.3, "C55": 33.8, "C66": 10.6, "C15": 8.3, "C25": 2.6, "C35": 16.9, "C46": 3.5}}, "ground_state": {"method": "r²SCAN", "program": "dft", "energy_above_hull_meV_per_atom": 35, "magnetic_order": "none"}, "notes_on_the_results": {"notes": ["The longitudinal e is largest in size along (x, y, z) = (0.43, 0.64, 0.64), at −2.68 C/m². Of that, +0.45 comes from the electrons with the atoms held, and −3.13 from the atoms' shifts.", "A plate's most nearly longitudinal thickness vibration has a coupling k² of up to 50.4%, with the plate's normal along (x, y, z) = (0.58, 0.81, 0.00). Along it, the static permittivity with the cell held is 10.1, and the stiffness against stretching is 38 GPa. A shear thickness vibration's k² is up to 69.6%, with the normal along (x, y, z) = (−0.79, 0.00, 0.61). Its motion is along (x, y, z) = (0.00, 1.00, 0.00), with an e of 1.19 C/m² in size and a stiffness at zero field of 7.5 GPa. The static permittivity along that normal is 9.3.", "In a film that its substrate holds in the plane, the transverse coefficient e₃₁,f, which is the charge on its faces for a stretch in the plane, is up to 1.99 C/m² in size, with the film's normal along (x, y, z) = (0.40, 0.59, 0.70). With that normal, e₃₁,f is +1.99 C/m² for a stretch along (x, y, z) = (−0.22, −0.68, 0.70), against +0.50 for one across that. Of the +1.99, −0.20 comes from the electrons with the atoms held, and +2.19 from the atoms' shifts, to which the vibration at 238 cm⁻¹ (86% O and 14% Te, by kinetic energy) gives +1.26. The harvesting figure e₃₁,f²/ε is up to 20.9 GPa, with the normal along b, where e₃₁,f is 1.46 C/m² in size and the film's relative permittivity is 11.6.", "In size, the largest longitudinal d is 82.5 pC/N, along (x, y, z) = (0.00, 0.61, 0.79). The largest voltage coefficient g of a plate with electrodes on its faces, which is d over the free crystal's permittivity, both along its normal, is 314 mV m/N, along (x, y, z) = (−0.56, 0.74, 0.39). The largest shear coefficient of any cut is 202 pC/N in size, with the field along c, which is (x, y, z) = (−0.10, 0.00, 1.00), and the shear in a plane that contains the field. The hydrostatic coefficient, which is the polarisation that an equal pressure on all sides gives, is 38.0 pC/N in size. The least principal strain coefficient for a field along the polar axis is too unsure to count as a result, since a small error in the forces would change it by more than a quarter. The smaller entries of d are as uncertain, though the largest is firm.", "Those oversensitive figures came out as follows: the least principal strain coefficient −2.3 pC/N.", "The remaining notes are on the crystal's structure and ground state.", "The crystal lies 35 meV per atom above another structure of this formula, a measured one (COD 1520934) in space group P2_12_12_1.", "Another structure of this formula, a measured one (COD 1530871) in space group P4_32_12, lies 34 meV per atom below the crystal."]}, "run_times": {"this_property": ["r²SCAN DFPT Γ-point phonons, permittivity and Born charges with their ground state (6 atoms, 90 k-points, further k-points of its own for the field's response): 18 s on 16 vCPUs (AMD EPYC).", "r²SCAN single point with Berry-phase polarisation, 9 runs (6 atoms, 180 k-points): 7 to 11 s each on 4 vCPUs, summing to 80 s.", "Together these used 10 vCPU-minutes."]}}